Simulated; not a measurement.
{"formula": "Sc5CSe5", "space_group": "C2/m", "property": "orbital make-up of the electronic states", "method": {"name": "r²SCAN, with Löwdin's projections of the states", "program": "our DFT code", "known_error": "In our tests on 61 crystals, our DFT code and VASP agreed within 0.05 eV on a centre and 1 point on a share nine times in ten, but another choice of orbitals often changes a share by 10 to 60% of itself, and typically moves a centre by 0.1 eV, or by 0.3 for an early metal's d and 0.7 for a metal's p."}, "notes": ["Our DFT code projects the states on free atoms' orbitals, made orthogonal by Löwdin's method, and our own script averages over energy, so counts and shares are approximate.", "A shell's centre is the mean energy of the middle 80% of its filled states, over all its element's atoms, and its marks are the means around their 10% and 90% points. Its count includes its share of the bonds, so a formally empty shell has one too.", "Energies are from the Fermi level, and states are counted down to −17 eV. A shell may have gaps between its marks, so its centre is a mean and needn't be a level. Weight in a distant band can pull a mark far out, and the centre too.", "Densities of states are of both spins, and are converged to about 5%, except beside narrow peaks and in dips. Those at the Fermi level are averaged over about 0.1 eV, so beside a steep edge they take in its tail.", "The rest of the states lies in shells that aren't named, such as most elements' outer s, or in no orbital, as between the atoms. Most metals' empty p shells aren't projected on, so their neighbours' counts and shares take in part of that weight.", "The d shell of Sc is wide enough to take in part of the neighbours' states, so its weight in the filled states and at the Fermi level can be too high.", "These states are calculated without spin–orbit coupling, which would split Se 4p."], "values": {"filled_shells": {"Sc 3d": {"electrons_per_atom": 1.7, "centre_eV": null, "lower_mark_eV": null, "upper_mark_eV": -1.1}, "C 2p": {"electrons_per_atom": 3.5, "centre_eV": -2.46, "lower_mark_eV": -3.8, "upper_mark_eV": -2.0}, "Se 4p": {"electrons_per_atom": 4.7, "centre_eV": -3.96, "lower_mark_eV": -5.5, "upper_mark_eV": -2.2}}, "states_at_the_fermi_level_per_eV_per_atom": 0.26, "mean_states_per_eV_per_atom_in_ranges_from_the_fermi_level": {"−1.5 to 0 eV": 0.069, "−0.3 to 0 eV": 0.21, "0 to 0.3 eV": 0.36, "0 to 1.5 eV": 0.53}, "shares_at_the_fermi_level_percent": {"Sc 3d": 89, "Se 4p": 6, "C 2p": 1, "the rest": 4}, "states_at_the_fermi_level_per_eV_per_atom_of_its_element": {"Sc 3d": 0.5, "C 2p": 0.036, "Se 4p": 0.033}}, "structure": {"cell": {"a": 11.896, "b": 5.328, "c": 7.455, "beta": 108.79}, "sites": [["Sc", "2a", 0, 0, 0], ["Sc", "4i", 0.354, 0, 0.1507], ["Sc", "4i", 0.3544, 0, 0.7036], ["C", "2b", 0, 0.5, 0], ["Se", "2d", 0, 0.5, 0.5], ["Se", "4i", 0.1655, 0, 0.8276], ["Se", "4i", 0.1758, 0, 0.3316]], "relaxed_in": "r²SCAN", "starting_structure": "a calculated one from the Alexandria database"}, "ground_state": {"method": "r²SCAN", "program": "our DFT code", "energy_above_hull_meV_per_atom": 43, "magnetic_order": "none"}, "notes_on_the_results": {"notes": ["Part of Sc 3d lies far down, among the s bands, which pull its lower mark down to −9.1 eV, and can pull its centre too, which comes out at −3.49 eV, so neither is given as a value.", "Within 1.5 eV of the Fermi level the density of states, per eV and atom and averaged over about 0.1 eV, is highest (1.14) at the upper end of that range. Unaveraged, it is under 0.002, as in a gap or a very light band, from about −1.23 to −0.68 eV.", "The remaining notes are on the crystal's structure and ground state.", "The ground state's Fermi level lies about 0.7 eV above a gap of about 0.5 eV, with 1 electron between them for every 11 atoms."]}, "run_times": {"this_property": ["Our DFT code, r²SCAN single point with density of states (11 atoms, 320 k-points, 1,960-point k-mesh for the density of states): 62 s on 16 vCPUs (AMD EPYC)."]}}